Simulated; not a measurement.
{"formula": "C20H20Cl2N4PtS4", "space_group": "P-1", "property": "orbital make-up of the electronic states", "method": {"name": "r²SCAN+rVV10, with Löwdin's projections of the states", "program": "our DFT code", "known_error": "In our tests on 61 crystals, our DFT code and VASP agreed within 0.05 eV on a centre and 1 point on a share nine times in ten, but another choice of orbitals often changes a share by 10 to 60% of itself, and typically moves a centre by 0.1 eV, or by 0.3 for an early metal's d and 0.7 for a metal's p."}, "notes": ["Our DFT code projects the states on free atoms' orbitals, made orthogonal by Löwdin's method, and our own script averages over energy, so counts and shares are approximate.", "A shell's centre is the mean energy of the middle 80% of its filled states, over all its element's atoms, and its marks are the means around their 10% and 90% points. Its count includes its share of the bonds, so a formally empty shell has one too.", "Energies are from the valence-band top, and states are counted down to −12 eV. A shell may have gaps between its marks, so its centre is a mean and needn't be a level. Weight in a distant band can pull a mark far out, and the centre too.", "The shares of the highest filled and the lowest empty state are means over any states that are degenerate with them. Those within 0.3 eV can differ, since a flatter band nearby can outweigh that state.", "The rest of the states lies in shells that aren't named, such as most elements' outer s, or in no orbital, as between the atoms. Most metals' empty p shells aren't projected on, so their neighbours' counts and shares take in part of that weight.", "These states are calculated without spin–orbit coupling, which would split Pt 5d.", "The remaining notes are on the crystal's structure and ground state.", "In a crystal of molecules, the gap in r²SCAN+rVV10 was typically 35 to 45% narrower than by G₀W₀ in our tests."], "caution": "Some of these results are doubtful; see the notes after them.", "values": {"filled_shells": {"N 2p": {"electrons_per_atom": 3.2, "centre_eV": -7.06, "lower_mark_eV": -11.2, "upper_mark_eV": -2.7}, "H 1s": {"electrons_per_atom": 0.6, "centre_eV": -6.72, "lower_mark_eV": -10.1, "upper_mark_eV": -4.5}, "Pt 5d": {"electrons_per_atom": 8.8, "centre_eV": -2.32, "lower_mark_eV": -5.3, "upper_mark_eV": -0.3}, "C 2p": {"electrons_per_atom": 2.6, "centre_eV": -5.59, "lower_mark_eV": -9.2, "upper_mark_eV": -2.5}, "S 3p": {"electrons_per_atom": 4.2, "centre_eV": -2.84, "lower_mark_eV": -6.5, "upper_mark_eV": -0.3}, "Cl 3p": {"electrons_per_atom": 5.7, "centre_eV": -1.46, "lower_mark_eV": -2.0, "upper_mark_eV": -1.0}}, "shares_within_0.3_eV_of_the_valence_band_top_percent": {"S 3p": 48, "C 2p": 23, "Pt 5d": 20, "N 2p": 6, "Cl 3p": 1, "the rest": 1}, "shares_within_0.3_eV_of_the_conduction_band_bottom_percent": {"C 2p": 70, "N 2p": 19, "S 3p": 5, "Pt 5d": 1, "the rest": 5}, "shares_of_the_highest_filled_state_percent": {"S 3p": 42, "Pt 5d": 27, "C 2p": 23, "N 2p": 5, "Cl 3p": 1, "the rest": 2}, "shares_of_the_lowest_empty_state_percent": {"C 2p": 71, "N 2p": 17, "S 3p": 4, "Pt 5d": 1, "the rest": 6}}, "structure": {"cell": {"a": 8.07, "b": 8.884, "c": 10.042, "alpha": 100.31, "beta": 115.68, "gamma": 104.33}, "sites": [["N", "2i", 0.2022, 0.968, 0.3654], ["N", "2i", 0.4115, 0.3399, 0.1667], ["H", "2i", 0.1759, 0.0638, 0.3236], ["H", "2i", 0.1871, 0.5839, 0.2622], ["H", "2i", 0.1558, 0.4955, 0.896], ["H", "2i", 0.1768, 0.3288, 0.6757], ["H", "2i", 0.2862, 0.1197, 0.5816], ["H", "2i", 0.303, 0.6319, 0.5381], ["H", "2i", 0.3016, 0.297, 0.1933], ["H", "2i", 0.3575, 0.9068, 0.7115], ["H", "2i", 0.4121, 0.7676, 0.0649], ["H", "2i", 0.4685, 0.4505, 0.6444], ["Pt", "1a", 0, 0, 0], ["C", "2i", 0.1704, 0.8235, 0.2683], ["C", "2i", 0.2126, 0.7021, 0.3356], ["C", "2i", 0.269, 0.9986, 0.52], ["C", "2i", 0.2787, 0.7305, 0.4923], ["C", "2i", 0.3085, 0.882, 0.5883], ["C", "2i", 0.2785, 0.541, 0.8771], ["C", "2i", 0.2906, 0.4466, 0.756], ["C", "2i", 0.4169, 0.2439, 0.0485], ["C", "2i", 0.4225, 0.6927, 0.9733], ["C", "2i", 0.449, 0.5102, 0.7376], ["S", "2i", 0.0829, 0.7839, 0.0719], ["S", "2i", 0.2433, 0.0517, 0.9309], ["Cl", "2i", 0.1811, 0.3035, 0.3456]], "relaxed_in": "r²SCAN+rVV10", "starting_structure": "a measured one from the Crystallography Open Database"}, "ground_state": {"method": "r²SCAN+rVV10", "program": "our DFT code", "energy_above_hull_meV_per_atom": 198, "magnetic_order": "none"}, "notes_on_the_results": {"notes": ["What a shell has below the lowest energy that is counted, as in the 2s bands of N, O and F, is left out, so its count can be short. That limit may run through a band here, so the marks and centres of N 2p and H 1s may depend on it.", "The remaining notes are on the crystal's structure and ground state.", "Its volume ends 8% smaller than in the measured structure from which it began. The calculation leaves out thermal and zero-point expansion."]}, "run_times": {"this_property": ["Our DFT code, r²SCAN+rVV10 single point with density of states (51 atoms, 36 k-points, 392-point k-mesh for the density of states): 4.8 min on 16 vCPUs (Intel Xeon)."]}}